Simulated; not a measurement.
{"formula": "Sr3Sn4Sb", "space_group": "I4/mcm", "property": "electric field gradients and quadrupole couplings", "method": {"name": "r²SCAN", "program": "dft", "known_error": "In our tests on 74 crystals, 83 quadrupole couplings of various elements lay typically 10% from the measured ones, and within 25% four times in five, though small ones can be far off."}, "notes": ["The gradients are for atoms at rest. Vzz is the tensor's principal value of largest size. A coupling is the size of eQVzz/h, for the isotope's tabulated quadrupole moment Q (Stone, IAEA, INDC(NDS)-0833, 2021). A site's number counts its element's sites in the structure's order.", "Spin–orbit coupling is left out, which can move the gradients at and beside Sn and Sb. In our tests it moved some heavy elements' by next to nothing, and Bi's in Bi₂Se₃ by over half.", "The remaining notes are on the crystal's structure and ground state.", "r²SCAN puts grey tin, the reference for Sn, about 0.1 eV per atom too far below white tin, the metal (against the real difference in Mehl et al., arXiv:2010.07168). So a metal's formation energy can be about 0.1 eV too high for each Sn atom, as our fit to measured intermetallics also finds, with a wide scatter. That changes its energy above the hull only where elemental Sn is a competing phase."], "caution": "Some of these results are doubtful; see the notes after them.", "values": {"sites": {"Sr1": {"Vzz_1e21_V_per_m2": -5.92, "asymmetry": 0.0, "isotope": "87Sr", "quadrupole_coupling_size_MHz": 43.7, "highest_NQR_line_MHz": 7.28}, "Sr2": {"Vzz_1e21_V_per_m2": -4.97, "asymmetry": 0.12, "isotope": "87Sr", "quadrupole_coupling_size_MHz": 36.7, "highest_NQR_line_MHz": 6.11}, "Sn": {"Vzz_1e21_V_per_m2": 5.51, "asymmetry": 0.09}, "Sb": {"Vzz_1e21_V_per_m2": 3.22, "asymmetry": 0.0, "Vzz_axis": "along c (towards a neighbouring Sr)", "isotope": "121Sb", "quadrupole_coupling_size_MHz": 42.3, "highest_NQR_line_MHz": 12.7}}}, "structure": {"cell": {"a": 8.968, "c": 12.803}, "sites": [["Sr", "4a", 0, 0, 0.25], ["Sr", "8h", 0.1666, 0.6666, 0], ["Sn", "16l", 0.1435, 0.6435, 0.3072], ["Sb", "4c", 0, 0, 0]], "relaxed_in": "r²SCAN", "starting_structure": "a calculated one, made by putting other elements into a structure from the Materials Project or the Crystallography Open Database and relaxing it with the learned potential PET-OMat"}, "ground_state": {"method": "r²SCAN", "program": "dft", "energy_above_hull_meV_per_atom": 14, "magnetic_order": "none"}, "notes_on_the_results": {"notes": ["At Sb, a coarser mesh of k-points changes the gradient by 11%.", "By Löwdin's projections, Sb's p orbital along the axis of Vzz holds 1.24 electrons, and the two across it 1.29 each on average. These counts move charge from anions to cations, so they compare only between sites with like neighbours, and to about 0.03 electron. In our tests an imbalance of under 0.2 electron followed the gradient poorly.", "At Sr1, Sr2 and Sn, a coarser mesh of k-points may change the gradient by up to a quarter, or by 0.04 × 10²¹ V/m² where it is small."]}, "run_times": {"this_property": ["r²SCAN single point with electric field gradients, 2 runs (16 atoms): 11 s (200 k-points) and 15 s (7×7×7 k-mesh) on 16 vCPUs (AMD EPYC).", "r²SCAN single point (16 atoms, 200 k-points): 21 s on 16 vCPUs (AMD EPYC).", "Together these used 13 vCPU-minutes."]}}